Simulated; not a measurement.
{"material": "amorphous SiO₂/largely crystalline HfO₂ with an oxide layer of 75% Nb and 25% Li", "family": "dipole layers between amorphous silica and largely crystalline hafnia", "design": {"dopant": "Li", "codopant": "Nb", "share": 75}, "added_cations_1e14_per_cm2": {"Li": 1.81, "Nb": 5.44}, "method": "Learned potentials made this structure. NEP89 quenched the two films, and PET-MAD relaxed them, and then, with every mass set to 25 u, melted the middle of the stack at 5000 K, held it at 3200 K for 4.5 ps, cooled it to 1400 K in 9 ps and then to 100 K, and relaxed it. r²SCAN at 500 eV (PAW, Γ point, dipole correction) then relaxed it for up to 12 steps, towards 0.12 eV/Å. Atoms tagged 0 stayed where the potentials put them, and those tagged 2 moved as one body. The undoped stacks' and crystalline oxides' values were calculated beforehand in the DFT code, with the same PAW files. A threshold shift is the vacuum step of a blank, which is the same stack with a layer of HfO₂, less this stack's.", "check_against_measurements": "This method missed its check: for six elements, differences between mean shifts were 0.32 V off, where 0.25 was allowed and predicting no change gives 0.44. That supports a large change's direction, and not its size. The other quantities are unchecked. No measured shift was compared for Li. No measured shift was compared for Nb.", "limits": "There is no silicon channel, gate metal or fixed charge, and the layer was put at the interface by hand. The potentials have no explicit long-range electrostatics. PET-MAD's energies favour large dipoles more than r²SCAN's do, so it probably exaggerates differences between layers. The slab's free faces can set its gap. The melt's height is fixed by an assumed volume for each oxide, which the added thickness mostly repeats.", "note": "This is one small glass. Its step scatters from glass to glass by 0.6 to 1.2 V, depending on the layer, so only the mean of many is a prediction. A state's shares are as the DFT code divides it among the atoms, and another division would give other shares.", "zero_of_the_shifts": "The blank only adds HfO₂ to HfO₂, which should shift nothing, yet its vacuum step lies 0.26 ± 0.05 V from that of the stack with no layer, for an unknown cause. So the zero of these shifts is unsure by about that much, and those from the blank were mostly more negative than the measured ones.", "threshold_shift_of_all_cells_V": {"mean": -0.38, "standard_error": 0.066, "cells": 128, "mean_from_the_stack_with_no_layer": -0.116}, "r2SCAN": {"vacuum_step_hafnia_less_silica_eV": -1.607, "slab_gap_eV": 3.258, "highest_filled_state_shares": {"O": 0.93, "Si": 0.01, "Hf": 0.02, "Nb": 0.04, "Li": 0.0}, "lowest_empty_state_shares": {"O": 0.3, "Si": 0.01, "Hf": 0.02, "Nb": 0.66, "Li": 0.0}, "threshold_shift_V": -0.316, "largest_force_left_eV_per_angstrom": 0.097, "dopants": {"Li": {"effective_coordination_number": 3.33, "oxygen_bond_angstrom": 1.981, "share_of_its_oxygens_on_Si": 0.29, "share_of_its_oxygens_on_Hf": 0.71}, "Nb": {"effective_coordination_number": 4.75, "oxygen_bond_angstrom": 1.928, "share_of_its_oxygens_on_Si": 0.25, "share_of_its_oxygens_on_Hf": 0.61}}, "Si_O_Si_bridges": 44, "oxygens_on_one_Si": 8, "O_O_bonds": 0}, "structure_from_the_learned_potentials": {"cell_angstrom": [10.5, 10.5, 29.0], "elements": "O O O O O Si O Si O O O O Si O Si O Si O Si O O O O Si O Si Si Si O Si O O O Si O Si Si O Si Si O O Si O O Si O Si O O O O O O O Si Si O O O O Si O O O O O O Si O O Si O O O O Hf O Hf Hf Hf Hf O O O O O O O Hf O O O O O O Hf O Hf Hf O O O O O O Hf O O O O Hf O Hf O O O Hf O Hf O O O O Hf O O O O O Hf Hf Hf O O Hf Hf O O Hf O Hf Hf Hf Nb O O Li Nb Nb O O O Nb O O O Nb O O O O O Nb O O O Li", "tags": "111010001010100110011111111010010001111111010010001100111010000001000010112111222221212221211121221211112122112121212222221122122212111112112112111111111111111111111111", "positions_angstrom": [[4.679, 0.287, 10.706], [2.641, 7.407, 9.601], [3.629, 2.36, 14.754], [7.817, 4.798, 7.989], [10.465, 4.018, 12.092], [1.522, 1.25, 6.239], [5.402, 3.393, 7.732], [4.64, 0.647, 6.37], [0.5, 6.902, 14.304], [2.52, 8.545, 5.419], [4.276, 4.396, 9.823], [1.077, 5.396, 6.719], [5.657, 0.22, 9.374], [9.558, 6.74, 7.951], [8.636, 4.002, 6.833], [9.331, 0.952, 8.878], [2.749, 7.224, 11.193], [3.071, 0.876, 6.125], [10.462, 2.067, 8.592], [5.634, 5.147, 12.148], [4.781, 0.719, 13.389], [7.671, 6.994, 9.673], [3.685, 8.5, 11.682], [9.281, 5.038, 11.71], [6.927, 1.115, 9.872], [0.115, 7.44, 12.838], [3.277, 10.048, 11.156], [1.106, 8.886, 6.136], [7.971, 4.26, 12.201], [4.436, 5.568, 5.737], [0.708, 10.421, 5.676], [0.548, 2.548, 10.043], [4.964, 9.688, 5.736], [10.241, 6.297, 6.531], [1.336, 2.779, 5.633], [7.245, 8.48, 10.188], [4.288, 4.592, 11.438], [8.493, 9.528, 10.403], [4.621, 2.357, 13.455], [8.458, 0.646, 10.186], [3.253, 5.79, 11.705], [9.377, 5.067, 10.094], [2.011, 4.146, 6.265], [1.258, 7.239, 11.75], [1.316, 8.785, 7.763], [4.153, 4.334, 8.217], [0.702, 1.868, 12.89], [5.995, 3.208, 6.208], [0.04, 7.7, 5.753], [4.352, 5.691, 7.358], [9.356, 6.524, 12.343], [6.433, 8.6, 11.6], [7.597, 3.036, 6.102], [9.241, 5.176, 5.864], [2.611, 10.018, 9.658], [10.459, 2.466, 11.578], [6.717, 4.489, 13.18], [9.753, 3.099, 7.574], [9.154, 6.401, 16.331], [5.626, 4.54, 5.343], [3.855, 8.33, 7.658], [4.02, 8.399, 6.028], [4.667, 7.1, 5.292], [5.421, 1.825, 5.604], [1.115, 1.322, 7.784], [6.218, 9.201, 9.134], [2.792, 3.655, 7.619], [5.012, 0.698, 7.954], [2.661, 8.774, 8.68], [3.067, 4.83, 5.223], [2.322, 3.089, 19.934], [8.626, 5.834, 8.919], [2.284, 6.594, 16.398], [4.553, 9.109, 14.765], [2.231, 2.037, 23.775], [3.98, 2.657, 18.13], [3.975, 9.424, 19.548], [7.443, 5.454, 18.264], [7.48, 8.435, 23.348], [2.229, 5.848, 22.253], [0.48, 8.436, 23.351], [0.481, 3.184, 23.35], [7.481, 6.962, 21.96], [10.395, 9.017, 12.891], [0.48, 9.686, 21.766], [7.468, 7.897, 18.208], [0.481, 1.713, 21.961], [5.731, 7.29, 23.774], [0.481, 4.436, 21.768], [5.742, 6.776, 18.534], [9.228, 9.729, 23.722], [4.004, 5.375, 18.302], [2.179, 5.582, 20.099], [0.478, 5.44, 18.005], [9.229, 2.037, 23.774], [0.462, 7.903, 18.187], [3.981, 8.434, 23.352], [7.479, 1.712, 21.96], [3.963, 0.396, 15.463], [5.73, 5.848, 22.252], [5.816, 6.799, 16.415], [0.527, 0.257, 18.208], [3.697, 0.187, 17.667], [5.691, 8.319, 19.917], [2.23, 7.288, 23.777], [9.188, 0.318, 20.092], [5.729, 0.599, 22.25], [9.23, 7.288, 23.776], [5.653, 0.342, 19.875], [2.362, 0.373, 20.091], [3.978, 4.434, 21.769], [0.449, 9.374, 19.648], [7.48, 9.685, 21.764], [2.247, 6.835, 18.463], [3.978, 9.684, 21.767], [9.31, 5.565, 20.101], [2.228, 9.73, 23.725], [2.229, 0.599, 22.251], [0.48, 6.963, 21.961], [9.23, 0.6, 22.249], [5.73, 2.039, 23.775], [5.729, 4.48, 23.727], [7.604, 0.096, 17.991], [9.211, 8.293, 19.929], [7.48, 3.184, 23.351], [3.98, 1.712, 21.962], [7.173, 10.433, 13.897], [3.98, 6.961, 21.964], [7.478, 4.435, 21.767], [2.227, 4.479, 23.727], [7.475, 4.102, 19.688], [9.23, 5.849, 22.252], [7.498, 9.394, 19.627], [9.276, 3.071, 19.871], [5.627, 3.066, 19.894], [9.314, 1.582, 18.412], [2.2, 1.56, 18.495], [9.23, 4.478, 23.724], [1.982, 0.074, 15.06], [5.771, 1.546, 18.232], [5.73, 9.73, 23.724], [0.501, 4.176, 19.638], [9.19, 6.788, 18.479], [3.98, 3.184, 23.352], [0.701, 0.079, 13.68], [6.064, 3.081, 13.682], [6.702, 7.819, 13.998], [1.799, 3.044, 14.193], [5.868, 9.336, 13.274], [4.018, 4.087, 19.656], [8.08, 8.855, 15.89], [5.936, 0.894, 16.195], [7.424, 2.635, 18.264], [0.619, 5.857, 15.896], [7.218, 5.352, 14.455], [8.915, 1.579, 16.434], [5.679, 5.527, 20.17], [7.398, 6.97, 15.531], [3.997, 7.943, 18.077], [0.576, 2.737, 18.141], [9.105, 1.535, 11.405], [2.243, 0.038, 12.231], [9.666, 0.246, 14.618], [7.884, 0.206, 15.77], [0.882, 4.244, 15.287], [2.263, 8.356, 19.884], [3.91, 3.184, 12.204], [4.022, 7.594, 16.008]]}, "structure_after_r2SCAN": {"cell_angstrom": [10.5, 10.5, 29.0], "elements": "O O O O O Si O Si O O O O Si O Si O Si O Si O O O O Si O Si Si Si O Si O O O Si O Si Si O Si Si O O Si O O Si O Si O O O O O O O Si Si O O O O Si O O O O O O Si O O Si O O O O Hf O Hf Hf Hf Hf O O O O O O O Hf O O O O O O Hf O Hf Hf O O O O O O Hf O O O O Hf O Hf O O O Hf O Hf O O O O Hf O O O O O Hf Hf Hf O O Hf Hf O O Hf O Hf Hf Hf Nb O O Li Nb Nb O O O Nb O O O Nb O O O O O Nb O O O Li", "tags": "111010001010100110011111111010010001111111010010001100111010000001000010112111222221212221211121221211112122112121212222221122122212111112112112111111111111111111111111", "positions_angstrom": [[4.695, 0.208, 10.663], [2.676, 7.389, 9.566], [3.62, 2.287, 14.678], [7.817, 4.798, 7.989], [10.445, 4.005, 12.09], [1.522, 1.25, 6.239], [5.402, 3.393, 7.732], [4.64, 0.647, 6.37], [0.551, 7.015, 14.191], [2.52, 8.545, 5.419], [4.263, 4.403, 9.819], [1.077, 5.396, 6.719], [5.677, 0.191, 9.341], [9.558, 6.74, 7.951], [8.636, 4.002, 6.833], [9.335, 0.943, 8.872], [2.709, 7.19, 11.153], [3.071, 0.876, 6.125], [10.462, 2.067, 8.592], [5.621, 5.122, 12.14], [4.809, 0.679, 13.292], [7.659, 6.968, 9.657], [3.578, 8.492, 11.69], [9.272, 5.029, 11.687], [6.928, 1.096, 9.863], [0.098, 7.454, 12.714], [3.266, 10.047, 11.131], [1.106, 8.886, 6.136], [7.953, 4.228, 12.123], [4.436, 5.568, 5.737], [0.708, 10.421, 5.676], [0.537, 2.54, 10.049], [4.964, 9.688, 5.736], [10.241, 6.297, 6.531], [1.336, 2.779, 5.633], [7.238, 8.459, 10.13], [4.274, 4.586, 11.429], [8.476, 9.505, 10.392], [4.621, 2.309, 13.39], [8.457, 0.623, 10.173], [3.255, 5.79, 11.718], [9.402, 5.072, 10.077], [2.011, 4.146, 6.265], [1.181, 7.114, 11.596], [1.316, 8.785, 7.763], [4.153, 4.334, 8.217], [0.675, 1.852, 12.888], [5.995, 3.208, 6.208], [0.04, 7.7, 5.753], [4.352, 5.691, 7.358], [9.313, 6.514, 12.334], [6.355, 8.521, 11.493], [7.597, 3.036, 6.102], [9.241, 5.176, 5.864], [2.573, 10.016, 9.654], [10.431, 2.452, 11.576], [6.718, 4.438, 13.13], [9.753, 3.099, 7.574], [9.196, 6.376, 16.159], [5.626, 4.54, 5.343], [3.855, 8.33, 7.658], [4.02, 8.399, 6.028], [4.667, 7.1, 5.292], [5.421, 1.825, 5.604], [1.115, 1.322, 7.784], [6.255, 9.192, 9.048], [2.792, 3.655, 7.619], [5.012, 0.698, 7.954], [2.661, 8.774, 8.68], [3.067, 4.83, 5.223], [2.338, 3.015, 19.746], [8.626, 5.834, 8.919], [2.332, 6.546, 16.226], [4.581, 9.04, 14.64], [2.256, 1.96, 23.57], [4.0, 2.614, 17.948], [3.998, 9.362, 19.361], [7.468, 5.399, 18.052], [7.505, 8.357, 23.143], [2.254, 5.771, 22.048], [0.505, 8.358, 23.146], [0.505, 3.107, 23.145], [7.506, 6.884, 21.755], [10.467, 9.047, 12.67], [0.504, 9.609, 21.561], [7.493, 7.836, 17.999], [0.506, 1.636, 21.756], [5.756, 7.212, 23.569], [0.506, 4.359, 21.563], [5.761, 6.723, 18.341], [9.253, 9.651, 23.517], [4.028, 5.315, 18.107], [2.212, 5.504, 19.898], [0.511, 5.394, 17.815], [9.254, 1.96, 23.569], [0.491, 7.858, 17.98], [4.006, 8.357, 23.147], [7.504, 1.634, 21.755], [3.977, 0.318, 15.342], [5.754, 5.771, 22.047], [5.79, 6.768, 16.246], [0.542, 0.212, 18.01], [3.741, 0.128, 17.526], [5.722, 8.255, 19.724], [2.255, 7.21, 23.572], [9.209, 0.254, 19.888], [5.754, 0.522, 22.045], [9.255, 7.21, 23.571], [5.693, 0.276, 19.695], [2.371, 0.309, 19.892], [4.003, 4.357, 21.564], [0.471, 9.321, 19.44], [7.504, 9.608, 21.56], [2.274, 6.786, 18.28], [4.003, 9.607, 21.562], [9.332, 5.496, 19.899], [2.252, 9.652, 23.52], [2.254, 0.522, 22.046], [0.505, 6.885, 21.756], [9.255, 0.522, 22.044], [5.755, 1.961, 23.57], [5.754, 4.403, 23.522], [7.641, 0.052, 17.798], [9.238, 8.232, 19.728], [7.505, 3.106, 23.146], [4.005, 1.635, 21.757], [7.214, 10.381, 13.751], [4.004, 6.883, 21.759], [7.503, 4.358, 21.562], [2.252, 4.402, 23.522], [7.498, 4.05, 19.481], [9.255, 5.771, 22.047], [7.524, 9.331, 19.425], [9.302, 3.009, 19.667], [5.647, 3.0, 19.71], [9.337, 1.541, 18.205], [2.217, 1.508, 18.307], [9.254, 4.4, 23.519], [2.006, -0.052, 14.998], [5.791, 1.499, 18.064], [5.755, 9.652, 23.519], [0.524, 4.115, 19.433], [9.222, 6.734, 18.289], [4.005, 3.106, 23.147], [0.737, 0.041, 13.615], [6.065, 3.028, 13.623], [6.748, 7.767, 13.871], [1.834, 3.053, 14.02], [5.881, 9.287, 13.175], [4.036, 4.024, 19.453], [8.088, 8.819, 15.738], [5.947, 0.848, 16.042], [7.435, 2.589, 18.08], [0.648, 5.868, 15.717], [7.23, 5.288, 14.401], [8.895, 1.596, 16.233], [5.707, 5.451, 19.962], [7.412, 6.941, 15.422], [4.016, 7.889, 17.902], [0.606, 2.694, 17.934], [9.091, 1.509, 11.4], [2.291, 0.136, 12.205], [9.698, 0.132, 14.55], [7.895, 0.171, 15.617], [0.888, 4.282, 15.041], [2.281, 8.294, 19.696], [3.889, 3.169, 12.176], [4.022, 7.489, 15.8]]}, "run_times": ["melt and quench of 2 cells with the learned potential PET-MAD, 64 runs (168 atoms): 2,368 to 6,025 s each on 4 vCPUs (AMD EPYC, Intel Xeon).", "r²SCAN relaxation, 128 runs (168 atoms): 86 to 1,017 s each on 16 vCPUs (AMD EPYC, Intel Xeon).", "HSE06 single point, 4 runs (168 atoms): 381 to 480 s each on 16 vCPUs (AMD EPYC)."]}